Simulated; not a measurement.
{"formula": "Sc3Rh5", "space_group": "Cmmm", "property": "optical response and colour of a metal", "method": {"name": "r²SCAN", "program": "dft", "known_error": "In our tests on 21 metals, its reflectance near 633 nm missed the measured one by 4 percentage points in the median, but by 19 to 28 in copper, TiN and AuAl₂, and in an earlier test by 38 in VN."}, "notes": ["The spectrum is that of independent particles, without local fields or spin–orbit coupling. The free electrons' damping isn't calculated, but taken as 0.1 eV. The transitions between bands are smeared by 0.1 eV, and their lifetimes, which would smooth peaks and dips, are left out.", "A reflectance is a flat surface's at normal incidence, and the colour is that of its mirror reflection in daylight. They and ε are means over polarisations. The film is free-standing and has that mean ε, and the sunlight is AM1.5G. The sphere is far smaller than the wavelength, and a value for a range is a mean over photon energy. The dip is the lowest clear local minimum from 390 to 750 nm, and its place is only rough.", "The lowest plasmon is taken as the first energy at which ε₁ rises through zero with an ε₂ under 2, or under 5 if that zero is sharp. The strongest peak of energy loss can lie far higher. Over 8 eV ε₁ often grazes zero, so the plasmon can be many eV wide, and another zero could have counted. Its energy hasn't been tested against measurement."], "structure": {"cell": {"a": 7.058, "b": 8.406, "c": 4.22}, "sites": [["Sc", "2a", 0, 0, 0], ["Sc", "4j", 0, 0.286, 0.5], ["Rh", "2b", 0.5, 0, 0], ["Rh", "4e", 0.25, 0.25, 0], ["Rh", "4h", 0.2211, 0, 0.5]], "relaxed_in": "r²SCAN", "starting_structure": "a calculated one from the Alexandria database"}, "values": {"unscreened_plasma_energy_of_free_electrons_eV": 4.31, "least_unscreened_plasma_energy_over_polarisations_eV": 3.9, "polarisation_of_plasmon_and_onset": "along b", "lowest_plasmon_eV": 10.18, "interband_onset_eV": null, "reflectance_percent": {"450 nm": 48, "550 nm": 52, "633 nm": 55, "650 nm": 55}, "permittivity_at_633_nm": {"ε1": -1.7, "ε2": 20}, "dip_in_reflectance": {"wavelength_nm": 400, "reflectance_percent": 47}, "interband_ε2": {"0.5 eV": 98, "0.75 eV": 53, "1 eV": 38, "1.25 eV": 30, "1.5 eV": 24, "2 eV": 20, "3 eV": 15, "5 eV": 12}, "plasmonic_quality_−ε1/ε2_at_633_nm": 0.08, "colour_CIELAB": {"L*": 77, "a*": 2, "b*": 4, "C*": 4}, "sunlight_absorbed_by_an_opaque_piece_percent": 39, "daylight_through_a_10_nm_film_percent": 26, "width_of_hyperbolic_range_eV": 0.0, "absorption_of_a_small_sphere_in_water_um2_per_um3": {"400 to 700 nm": 15, "700 to 1350 nm": 5.1}, "mean_interband_ε2_from_800_to_2500_nm": 44}, "ground_state": {"method": "r²SCAN", "program": "dft", "energy_above_hull_meV_per_atom": 43, "magnetic_order": "none"}, "notes_on_the_results": {"notes": ["The free electrons' plasma energy is 4.31 eV (4.1 along a, 4.8 along b and 3.9 along c). The plasmon is given for light polarised along b, where the crystal conducts best. That polarisation's ε₁ first rises through zero at 2.37 eV, but with an ε₂ of 14 that is too damped to count as a plasmon. The lowest zero that is sharp, or has little loss, is the plasmon at 10.18 eV.", "For light polarised along b, the ε₂ of the transitions between bands is already over 1 at 0.3 eV, the lowest energy that is looked at, so no onset is given. A clear window, in which it stays under 1 just above the plasmon, is looked for only where the plasmon lies under 5 eV.", "At 633 nm, by axis, ε is −2.3 + 28i along a, −3.3 + 16i along b and 0.63 + 16i along c. Depending on the polarisation, it reflects 60% along a, 55% along b and 50% along c, a contrast of 11 points by the unrounded values.", "The absorption of a small sphere of it in water has no strong, clear peak between 0.5 and 5 eV, but rises to 42 μm² per μm³ by 5 eV. The sphere's plasmon needs ε₁ near −3.5 and a small ε₂.", "From 1.90 eV to 2.96 eV, ε₁ is negative for one polarisation and positive for another, and that is the widest of several such stretches. But to count as hyperbolic it has to be larger in size than ε₂ in both, and no such range is 0.05 eV wide. Within that stretch it comes nearest at 2.64 eV, where ε is −4.7 + 14i along a, 1.3 + 14i along b and 7.1 + 18i along c."]}, "run_times": {"this_property": ["r²SCAN single point with independent-particle optics (8 atoms, 490 k-points, 245-point k-mesh for the optics, 140 bands, k·p interpolation between the k-points): 89 s on 4 vCPUs (AMD EPYC)."]}}